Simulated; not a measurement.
{"formula": "Mn(H2PO4)2·2H2O", "space_group": "P2_1/c", "property": "surface energy and band edges", "of": {"face": "(1 0 0)", "termination": "2 H (out of H2O), with half a plane of O at 0.51 Å, H at 0.70 Å, O (out of H2O) at 0.88 Å and HO2 at 2.07 Å beneath it as cut"}, "method": {"name": "r²SCAN+U+rVV10 (U = 1.7 eV on Mn) on a slab, with HSE06 for the band edges that are marked so", "program": "dft", "known_error": "Magnets with a gap are untested, and on ten faces of other crystals ionisation energies were on average 0.8 eV too low in r²SCAN and 0.4 eV off in HSE06, and up to 1.7 and 1.1 too low. No slab in those tests had a U."}, "notes": ["The slab was started in the crystal's magnetic order, and no other was tried at the face.", "Layers, chains or molecules can stay where the learned potential left them, with forces under the limit, so the outer atoms' moves are unsure.", "The moments are sizes, for each element's outermost atoms, however deep those lie. Each is within a sphere whose radius is about 0.4 of its atom's shortest bond, so a change in that bond at the face changes the value by that alone.", "The cut isn't flat, but goes round some atoms.", "The cut breaks only hydrogen bonds, 13.6 H···O (1.63 to 1.69 Å) per nm², for the two new faces together.", "With a U, the d or f electrons at a face may have several states, and no other was sought.", "The slab is bare and stoichiometric. A learned potential (PET-OMat) chose its cut and starting positions, from which r²SCAN+U+rVV10 relaxed it, with its middle held. A reconstruction may have been missed.", "The remaining notes are on the crystal's structure and ground state.", "In our tests on oxides of divalent Mn or Ni, the gap in r²SCAN with a U was mostly too narrow, by up to 1.8 eV.", "r²SCAN+U+rVV10 can choose the wrong magnetic order, or give one to a crystal that really has none."], "caution": "Some of these results are doubtful; see the notes after them.", "values": {"surface_energy_J_per_m2": 0.36, "cleavage_energy_meV_per_A2": 45.4, "ionisation_energy_eV": 5.83, "electron_affinity_eV": 1.26, "ionisation_energy_hse06_eV": 6.58, "electron_affinity_hse06_eV": 0.79, "gap_at_face_eV": 4.57, "tensile_surface_stress_averaged_over_directions_N_per_m": 0.9, "outer_atoms_move_out_from_slab_middle_A": {"H": {"least": -0.41, "greatest": -0.07}}, "moment_within_spheres_of_topmost_atoms_μB": {"Mn": 4.28}, "their_moment_within_spheres_in_the_crystal_μB": {"Mn": 4.29}}, "structure": {"cell": {"a": 5.261, "b": 10.183, "c": 8.67, "beta": 124.43}, "sites": [["Mn", "2a", 0, 0, 0], ["H", "4e", 0.1205, 0.2235, 0.5096], ["H", "4e", 0.4485, 0.609, 0.0945], ["H", "4e", 0.3962, 0.0458, 0.7194], ["H", "4e", 0.3849, 0.5772, 0.3223], ["P", "4e", 0.0959, 0.7157, 0.8383], ["O", "4e", 0.0232, 0.169, 0.8571], ["O", "4e", 0.1394, 0.17, 0.614], ["O", "4e", 0.1371, 0.6368, 0.3637], ["O", "4e", 0.4076, 0.6424, 0.9741], ["O", "4e", 0.4917, 0.0363, 0.2198]], "relaxed_in": "r²SCAN+U+rVV10 (U = 1.7 eV on Mn)", "starting_structure": "a measured one from the Crystallography Open Database", "slab": {"atoms": 210, "thickness_A": 21.7, "surface_cell": {"a": 8.67, "b": 10.18, "gamma": 90.0}}}, "ground_state": {"method": "r²SCAN+U+rVV10", "program": "dft", "energy_above_hull_meV_per_atom": 0, "magnetic_order": "antiferromagnetic"}, "notes_on_the_results": {"notes": ["Relaxing moves H atoms by up to 1.5 Å, so the values are of a face that has rearranged, and may no longer end as it was cut.", "Another cut of this face gives 0.37 J/m²."]}, "run_times": {"this_property": ["The learned potential PET-OMat, first guess at the structure, which DFT may not use (42 atoms): 14 s on 4 vCPUs (AMD EPYC).", "The learned potential PET-OMat, screening and relaxations of candidate slabs, 5 runs: from 8 s (at most 96 atoms) to 29 min (at most 200 atoms, 10 faces) on 16 vCPUs (AMD EPYC), summing to 55 min.", "r²SCAN+U+rVV10 relaxation in a fixed cell, 8 runs (spin-polarised, cell with vacuum): from 1.8 min (126 atoms, 4 k-points, 9 steps) to 4.5 min (210 atoms, 6 k-points, 9 steps) on 16 vCPUs (AMD EPYC), summing to 23 min.", "r²SCAN+U+rVV10 single point, 15 runs (spin-polarised): from 13 s (42 atoms, 36 k-points) to 2.2 min (210 atoms, 6 k-points, cell with vacuum) on 16 vCPUs (AMD EPYC), summing to 15 min.", "r²SCAN+U+rVV10 single point with band energies, 6 runs (spin-polarised): from 8 s (42 atoms, 12 k-points, bands at 1 k-point) to 5.2 min (210 atoms, 6 k-points, bands at 17 k-points, cell with vacuum) on 16 vCPUs (AMD EPYC), summing to 17 min.", "HSE06 single point with band energies (42 atoms, 12 k-points, bands at 2 k-points, spin-polarised): 81 s on 16 vCPUs (AMD EPYC).", "HSE06 single point, 4 runs (spin-polarised, cell with vacuum): from 2.1 min (84 atoms, 3 k-points) to 5.0 min (126 atoms, 4 k-points) on 16 vCPUs (AMD EPYC), summing to 16 min.", "Together these used 34 vCPU-hours.", "These runs were for 4 cuts of its faces together."]}}